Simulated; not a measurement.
{"formula": "Ca3SnSe4", "space_group": "P4/mmm", "property": "relaxed structure and formation energy", "method": {"name": "r²SCAN+rVV10", "program": "dft", "known_error": "On compounds with a large volume per atom in our tests, it missed measured formation enthalpies by 0.06 eV per atom and volumes by 1.7% on average. Its competing phases and elements may have used any of our builds. Put on one zero, their energies agreed within 0.13 meV per atom in nine of ten, but about one magnetic run in fifty ended in another state."}, "notes": ["A learned potential took the relaxation's first steps, and DFT finished it. No distortion of lower symmetry was looked for, except any that an order of spins or orbitals brings, so the crystal may be unstable against one.", "The values with spin–orbit coupling rest on a further run, with no atom moved. All the others leave it out.", "The hull is built from a list of measured and predicted phases of these elements, in the same method. Most of those were relaxed by a learned potential and then loosely by DFT, which in a few left the potential's cell as it was.", "A label such as Ca1 counts that element's sites, in the structure's order.", "The formation energy is relative to fcc Ca, grey Sn and trigonal Se.", "Our list of phases has no other structure of this formula, so none was compared."], "caution": "Some of these results are doubtful; see the notes after them.", "structure": {"cell": {"a": 4.193, "c": 11.908}, "sites": [["Ca", "1a", 0, 0, 0], ["Ca", "2h", 0.5, 0.5, 0.2494], ["Sn", "1b", 0, 0, 0.5], ["Se", "1c", 0.5, 0.5, 0], ["Se", "1d", 0.5, 0.5, 0.5], ["Se", "2g", 0, 0, 0.2478]], "relaxed_in": "r²SCAN+rVV10", "before_relaxation": {"source": "a calculated one, made by putting other elements into a structure from the Materials Project or the Crystallography Open Database and relaxing it with the learned potential PET-OMat", "space_group": "P4/mmm", "cell": {"a": 4.238, "c": 12.018}, "sites": [["Ca", "1a", 0, 0, 0], ["Ca", "2h", 0.5, 0.5, 0.249], ["Sn", "1b", 0, 0, 0.5], ["Se", "1c", 0.5, 0.5, 0], ["Se", "1d", 0.5, 0.5, 0.5], ["Se", "2g", 0, 0, 0.2477]]}}, "values": {"formation_energy_eV_per_atom": -1.851, "energy_above_hull_meV_per_atom": 22, "cohesive_energy_eV_per_atom": 4.47, "band_gap_eV": 0.49, "gap_is_direct": true, "least_direct_gap_eV": 0.49, "density_g_per_cm3": 4.4, "volume_Å3_per_atom": 26.17, "magnetic_order": "none", "formation_energy_with_spin_orbit_eV_per_atom": -1.846, "band_gap_with_spin_orbit_eV": 0.44, "least_direct_gap_with_spin_orbit_eV": 0.44, "dimensions_of_bonding": 3, "is_polar": false, "nearest_neighbours_Å": {"Ca–Se": 2.95, "Sn–Se": 2.96}, "neighbours": {"Ca1": "6 Se (2 at 2.95 and 4 at 2.96 Å) [CaSe₆ octahedron]", "Ca2": "6 Se (4 at 2.96, 1 at 2.97 and 1 at 2.98 Å) [CaSe₆ octahedron]", "Sn": "6 Se (4 at 2.96 and 2 at 3.00 Å) [SnSe₆ octahedron]", "Se1": "6 Ca (4 at 2.96 and 2 at 2.97 Å)", "Se2": "4 Sn at 2.96 Å and 2 Ca at 2.98 Å", "Se3": "5 Ca (1 at 2.95 and 4 at 2.96 Å) and 1 Sn at 3.00 Å"}, "lowest_mixture_of_other_formulas": [{"formula": "CaSe", "space_group": "Fm-3m", "share_of_atoms": 0.75, "formation_energy_eV_per_atom": -2.337, "structure_is_from": "the Materials Project"}, {"formula": "SnSe", "space_group": "Pnma", "share_of_atoms": 0.25, "formation_energy_eV_per_atom": -0.478, "structure_is_from": "the Materials Project"}], "energy_above_that_mixture_meV_per_atom": 22}, "notes_on_the_results": {"notes": ["With a gap as narrow as this crystal's, r²SCAN+rVV10 can put the wrong valley lowest, as it does in Ge.", "Through its 6 Se, Ca1 shares edges with 12 Ca, and corners with 4 Ca (Ca–Se–Ca 180°) and 2 Sn. Through its 6 Se, Ca2 shares edges with 8 Ca and 4 Sn, and corners with 6 Ca (Ca–Se–Ca 179 to 180°). Through its 6 Se, Sn shares edges with 8 Ca and 4 Sn, and corners with 2 Ca and 4 Sn (Sn–Se–Sn 180°).", "The relaxed crystal is itself among the listed phases, one from Alexandria.", "No moments survive from a start with parallel spins.", "The band gap is direct, at X. The valence bands are as high at R, to within 0.01 eV.", "In r²SCAN+rVV10, a gap as narrow as this crystal's is often half the real one, or less."]}, "run_times": {"relaxation_and_ground_state": ["r²SCAN+rVV10 single point, 3 runs (8 atoms): from 7 s (196 k-points) to 14 s (50 k-points, spin-polarised) on 4 vCPUs, summing to 32 s.", "r²SCAN+rVV10 relaxation (8 atoms, 50 k-points, 5 steps): 10 s on 4 vCPUs (AMD EPYC).", "r²SCAN+rVV10 single point with band energies, 4 runs (8 atoms, 50 k-points): from 5 s (bands at 8 k-points) to 9 s (bands at 42 k-points) on 4 vCPUs, summing to 27 s.", "r²SCAN+rVV10+SOC single point with band energies (8 atoms, 32 k-points, bands at 9 k-points): 23 s on 4 vCPUs (Intel Xeon Platinum 8259CL).", "Together these used 6.1 vCPU-minutes."]}}